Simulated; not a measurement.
{"formula": "Cu2HgSiSe2S2", "space_group": "Fmm2", "property": "point defect", "of": {"defect": "N on S's site"}, "method": {"name": "HSE06 supercell at one k-point, with the atoms held where r²SCAN left them after a search in PBEsol, and corrected for its size", "program": "VASP 6.6.1, with our DFT code for the band gap and the permittivities, and pydefect 0.10.1 for the correction"}, "notes": ["Charges from +1 to −1 were calculated, in a supercell of 48 atoms whose images lie 10.3 Å apart. There, at one mean-value k-point, away from Γ, VASP relaxed eight defect structures with PBEsol, and then, with r²SCAN, the best at each charge that the defect held. A relaxation stops, often at its first step in the second functional, once it is predicted to gain under 4 meV more in the first or 8 meV in the second, and that gain is counted. One that runs out of steps may have up to 50 meV left. The size correction (after Kumagai and Oba) uses a static permittivity of 10.9 to 17.2 by axis, from our DFT code's perturbation theory with r²SCAN. That functional gives this crystal a direct gap of only 0.53 eV, so the permittivity is a rough one, from a coarse k-mesh that avoids the points of high symmetry.", "VASP then ran HSE06 on three of the defect's structures and on the perfect cell, with the atoms held. Those are the states that were stable in r²SCAN or might become so, and the hybrid hasn't tested any other charge. The valence-band top is the perfect cell's highest level, moved by r²SCAN's step from its k-point to the true top, and the gap of 1.3 eV is HSE06's by our DFT code. These values leave out spin–orbit coupling, which hardly changes the ground state's gap.", "Only the nearest neighbours are listed, so longer bonds may be left out.", "The remaining notes are on the crystal's structure and ground state.", "r²SCAN puts Cu's and Ag's filled d levels too high, so such a compound's gap is typically 0.6 to 1.1 eV too narrow, and can close."], "caution": "Some of these results are doubtful; see the notes after them.", "structure": {"cell": {"a": 7.92, "b": 7.962, "c": 10.574}, "sites": [["Cu", "8b", 0.25, 0.25, 0], ["Hg", "4a", 0, 0, 0.2376], ["Si", "4a", 0, 0, 0.7272], ["Se", "8c", 0, 0.2195, 0.8681], ["S", "8d", 0.2167, 0, 0.6043]], "relaxed_in": "r²SCAN", "starting_structure": "a calculated one from the Open Quantum Materials Database"}, "values": {"host_band_gap_eV": 1.32, "stable_charges": [0, -1], "transition_levels": [{"charges": "0/-1", "above_valence_band_eV": null, "below_conduction_band_eV": null}]}, "ground_state": {"method": "r²SCAN", "program": "our DFT code", "energy_above_hull_meV_per_atom": 23, "magnetic_order": "none"}, "notes_on_the_results": {"notes": ["A carrier is widely spread in the hybrid. In so small a cell its exchange with itself and the size correction then make its level too deep, so that isn't settled. In our tests such acceptors came out 0.15 to 0.35 eV deeper than measured.", "As the Fermi level rises through the gap, the defect's charge goes from 0 to −1. (0/−1) isn't settled, and came out 0.17 eV above the valence-band top and 1.14 eV below the conduction-band bottom. No positive state was found to be stable in the gap.", "Counting from the valence-band top, the study from r²SCAN's energies, in the same gap, has (0/−1) shallow, about 0.038 eV from the valence-band top by a hydrogen-like model.", "At a charge of −1, it has 1 Si at 1.70 Å, 2 Cu at 1.97 Å and 1 Hg at 2.26 Å, where S had 1 Si at 2.15 Å, 2 Cu at 2.29 Å and 1 Hg at 2.65 Å. At a charge of 0, with one unpaired electron and 48% of the atoms' spin on two Cu and one N, it has 1 Si at 1.70 Å, 2 Cu at 1.97 Å and 1 Hg at 2.27 Å, where S had 1 Si at 2.15 Å, 2 Cu at 2.29 Å and 1 Hg at 2.65 Å.", "At a charge of 0 a carrier has a wide orbital, which in so small a cell gains up to 0.13 eV too much by exchange with itself, so it may be bound that much less."], "on_the_method": {"known_error": "Only two deep acceptors' levels were checked, which were 0.06 and 0.13 eV deeper than measured."}}, "run_times": {"this_property": ["Our DFT code, r²SCAN single point (8 atoms, 4×4×4 k-mesh): 5 s on 4 vCPUs (AMD EPYC).", "Our DFT code, HSE06 single point with band energies (8 atoms, 5×5×5 k-mesh, bands at 2 k-points): 83 s on 16 vCPUs (AMD EPYC).", "Our DFT code, r²SCAN single point with band energies (8 atoms, 5×5×5 k-mesh, bands at 4 k-points): 11 s on 4 vCPUs (AMD EPYC).", "Our DFT code, r²SCAN DFPT permittivity and Born charges with their ground state (8 atoms, 4×4×4 k-mesh): 7.1 min on 4 vCPUs (AMD EPYC).", "Our DFT code, r²SCAN DFPT Γ-point phonons with their ground state (8 atoms, 4×4×4 k-mesh): 27 s on 16 vCPUs (AMD EPYC).", "pydefect, finite-size charge corrections, 8 runs: 2 s each on 4 vCPUs (AMD EPYC), summing to 16 s.", "Its runs, timed or not, include those on the perfect crystal, and the semilocal search for the defect's structures."]}}